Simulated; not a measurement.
{"formula": "NaAg2PtCl8", "space_group": "P2/m", "property": "orbital make-up of the electronic states", "method": {"name": "r²SCAN+rVV10, with Löwdin's projections of the states", "program": "our DFT code", "known_error": "In our tests on 61 crystals, our DFT code and VASP agreed within 0.05 eV on a centre and 1 point on a share nine times in ten, but another choice of orbitals often changes a share by 10 to 60% of itself, and typically moves a centre by 0.1 eV, or by 0.3 for an early metal's d and 0.7 for a metal's p."}, "notes": ["Our DFT code projects the states on free atoms' orbitals, made orthogonal by Löwdin's method, and our own script averages over energy, so counts and shares are approximate.", "A shell's centre is the mean energy of the middle 80% of its filled states, over all its element's atoms, and its marks are the means around their 10% and 90% points. Its count includes its share of the bonds, so a formally empty shell has one too.", "Energies are from the Fermi level, and states are counted down to −12 eV, or −17 for Cl 3p. A shell may have gaps between its marks, so its centre is a mean and needn't be a level. Weight in a distant band can pull a mark far out, and the centre too.", "Densities of states are of both spins, and are converged to about 5%, except beside narrow peaks and in dips. Those at the Fermi level are averaged over about 0.1 eV, so beside a steep edge they take in its tail.", "The rest of the states lies in shells that aren't named, such as most elements' outer s, or in no orbital, as between the atoms. Most metals' empty p shells aren't projected on, so their neighbours' counts and shares take in part of that weight.", "These states are calculated without spin–orbit coupling, which would split Pt 5d.", "The remaining notes are on the crystal's structure and ground state.", "Without a U, r²SCAN+rVV10 can turn an insulating oxide or halide with moments into a metal.", "r²SCAN+rVV10 can give a metal moments that are too large, or that the real one lacks, and can choose the wrong order."], "structure": {"cell": {"a": 6.058, "b": 7.619, "c": 6.583, "beta": 113.65}, "sites": [["Na", "1a", 0, 0, 0], ["Ag", "2k", 0, 0.2274, 0.5], ["Pt", "1b", 0, 0.5, 0], ["Cl", "2m", 0.2738, 0, 0.7517], ["Cl", "2n", 0.2123, 0.5, 0.7729], ["Cl", "4o", 0.2584, 0.2867, 0.2267]], "relaxed_in": "r²SCAN+rVV10", "starting_structure": "a calculated one from the Alexandria database"}, "values": {"filled_shells": {"Ag 4d": {"electrons_per_atom": 9.7, "centre_eV": -2.69, "lower_mark_eV": -4.2, "upper_mark_eV": -0.9}, "Pt 5d": {"electrons_per_atom": 8.0, "centre_eV": -4.41, "lower_mark_eV": -6.0, "upper_mark_eV": -1.4}, "Cl 3p": {"electrons_per_atom": 5.4, "centre_eV": -2.87, "lower_mark_eV": -5.4, "upper_mark_eV": -1.0}}, "states_at_the_fermi_level_per_eV_per_atom": 0.18, "mean_states_per_eV_per_atom_in_ranges_from_the_fermi_level": {"−1.5 to 0 eV": 0.69, "−0.3 to 0 eV": 0.2, "0 to 0.3 eV": 0.28, "0 to 1.5 eV": 0.2}, "shares_at_the_fermi_level_percent": {"Cl 3p": 59, "Ag 4d": 38, "Pt 5d": 2, "the rest": 1}, "states_at_the_fermi_level_per_eV_per_atom_of_its_element": {"Ag 4d": 0.4, "Pt 5d": 0.035, "Cl 3p": 0.16}}, "ground_state": {"method": "r²SCAN+rVV10", "program": "our DFT code", "energy_above_hull_meV_per_atom": 29, "magnetic_order": "antiferromagnetic"}, "notes_on_the_results": {"notes": ["Within 1.5 eV of the Fermi level the density of states, per eV and atom and averaged over about 0.1 eV, is highest (1.55) at the lower end of that range. Unaveraged, it is under 0.002, as in a gap or a very light band, from about +0.22 to +1.32 eV.", "The remaining notes are on the crystal's structure and ground state.", "The ground state's Fermi level lies about 0.2 eV below a gap of about 1.1 eV, with 2 holes between them for every 24 atoms."]}, "run_times": {"this_property": ["Our DFT code, r²SCAN+rVV10 single point with density of states (24 atoms, 120 k-points, 540-point k-mesh for the density of states, spin-polarised): 3.1 min on 16 vCPUs (Intel Xeon)."]}}